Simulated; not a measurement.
{"formula": "MnPd6Au", "space_group": "P4/mmm", "property": "altermagnetism and spin splitting", "method": {"name": "r²SCAN", "program": "dft", "known_error": "Its classing of a given order agreed with a second analysis for all 137 antiferromagnets in our tests, so it is as sure as the calculated order and structure."}, "notes": ["The values leave out spin–orbit coupling.", "The remaining notes are on the crystal's structure and ground state.", "r²SCAN can give a metal moments that are too large, or that the real one lacks, and can choose the wrong order."], "values": {"is_altermagnet": false, "largest_spin_moment_within_a_sphere_μB": 4.18}, "structure": {"cell": {"a": 3.922, "c": 7.91}, "sites": [["Mn", "1a", 0, 0, 0], ["Pd", "1c", 0.5, 0.5, 0], ["Pd", "1d", 0.5, 0.5, 0.5], ["Pd", "4i", 0, 0.5, 0.2429], ["Au", "1b", 0, 0, 0.5]], "relaxed_in": "r²SCAN", "starting_structure": "a calculated one from the Alexandria database"}, "ground_state": {"method": "r²SCAN", "program": "dft", "energy_above_hull_meV_per_atom": 4, "magnetic_order": "antiferromagnetic"}, "notes_on_the_results": {"notes": ["In the calculated order, spins are parallel out to 7.84 Å, and opposed in all of the Mn–Mn pairs at 7.91 Å and in none at 8.77 Å. The real crystal's pattern can be another.", "It isn't an altermagnet, since a translation takes one spin's atoms to the other's, which makes the two spins' bands the same at every k-point. None of the orders that were searched is one."]}}